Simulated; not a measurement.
{"material": "amorphous SiO₂/largely crystalline HfO₂ with an oxide layer of 75% Dy and 25% B", "family": "dipole layers between amorphous silica and largely crystalline hafnia", "design": {"dopant": "Dy", "codopant": "B", "share": 25}, "added_cations_1e14_per_cm2": {"B": 1.81, "Dy": 5.44}, "method": "Learned potentials made this structure. NEP89 quenched the two films, and PET-MAD relaxed them, and then, with every mass set to 25 u, melted the middle of the stack at 5000 K, held it at 3200 K for 4.5 ps, cooled it to 1400 K in 9 ps and then to 100 K, and relaxed it. r²SCAN in our DFT code at 500 eV (PAW, Γ point, dipole correction) then relaxed it for up to 12 steps, towards 0.12 eV/Å. Atoms tagged 0 stayed where the potentials put them, and those tagged 2 moved as one body. The undoped stacks' and crystalline oxides' values were calculated beforehand in our DFT code, with the same PAW files. A threshold shift is the vacuum step of a blank, which is the same stack with a layer of HfO₂, less this stack's. The learned potential is poor for open 4f shells, so it melted Y in place of Dy, and only the DFT relaxation tells the two apart. There Dy is trivalent, with its 4f electrons held in the core, so their levels are left out of the gap.", "check_against_measurements": "This method missed its check: for six elements, differences between mean shifts were 0.32 V off, where 0.25 was allowed and predicting no change gives 0.44. That supports a large change's direction, and not its size. The other quantities are unchecked. No measured shift was compared for B. Measured with Dy alone, in other stacks: about −0.25 V from a 1 nm cap, of which an unknown share reached the interface (Van Elshocht et al., Journal of Vacuum Science and Technology B 27, 209, 2009).", "limits": "There is no silicon channel, gate metal or fixed charge, and the layer was put at the interface by hand. The potentials have no explicit long-range electrostatics. PET-MAD's energies favour large dipoles more than r²SCAN's do, so it probably exaggerates differences between layers. The slab's free faces can set its gap. The melt's height is fixed by an assumed volume for each oxide, which the added thickness mostly repeats.", "note": "This is one small glass. Its step scatters from glass to glass by 0.6 to 1.2 V, depending on the layer, so only the mean of many is a prediction. A state's shares are as our DFT code divides it among the atoms, and another division would give other shares.", "caution": "Some of these results are doubtful; see the notes after them.", "zero_of_the_shifts": "The blank only adds HfO₂ to HfO₂, which should shift nothing, yet its vacuum step lies 0.26 ± 0.05 V from that of the stack with no layer, for an unknown cause. So the zero of these shifts is unsure by about that much, and those from the blank were mostly more negative than the measured ones. This layer's mean shift is negative from the blank and positive from the stack with no layer, so the calculation doesn't show which way it moves a threshold.", "threshold_shift_of_all_cells_V": {"mean": -0.259, "standard_error": 0.069, "cells": 128, "mean_from_the_stack_with_no_layer": 0.006}, "r2SCAN": {"vacuum_step_hafnia_less_silica_eV": -1.408, "slab_gap_eV": 4.141, "highest_filled_state_shares": {"O": 0.94, "Si": 0.0, "Hf": 0.05, "Dy": 0.0, "B": 0.0}, "lowest_empty_state_shares": {"O": 0.39, "Si": 0.0, "Hf": 0.6, "Dy": 0.0, "B": 0.0}, "threshold_shift_V": -0.369, "largest_force_left_eV_per_angstrom": 0.072, "dopants": {"B": {"effective_coordination_number": 2.97, "oxygen_bond_angstrom": 1.379, "share_of_its_oxygens_on_Si": 0.17, "share_of_its_oxygens_on_Hf": 0.5}, "Dy": {"effective_coordination_number": 4.64, "oxygen_bond_angstrom": 2.23, "share_of_its_oxygens_on_Si": 0.61, "share_of_its_oxygens_on_Hf": 0.39}}, "Si_O_Si_bridges": 42, "oxygens_on_one_Si": 13, "O_O_bonds": 0}, "structure_from_the_learned_potentials": {"cell_angstrom": [10.5, 10.5, 30.0], "elements": "O O Si O Si Si Si O O O O Si O O O O O O O Si O Si O Si O Si Si O O Si O Si O O O O O Si O O Si O Si Si O O Si O O O O Si Si O O O Si O Si O O O O O O O O Si O Si Si O O O O O Hf O O Hf Hf Hf O O Hf O O O O O Hf O O Hf Hf Hf Hf O O O O O Hf O Hf O O O Hf O O O O O O O Hf Hf Hf Hf Hf O Hf Hf O O O O O O Hf O O Hf O O O Hf O O Hf O O O O Dy O O O O Dy Dy O Dy B O Dy B O Dy O O O O", "tags": "10101110010010010110101010010010010000111011101000000100111001110110001011212111111121122221121212111121122121122222111111212111111121111221111111111111111111111111", "positions_angstrom": [[3.708, 1.409, 10.292], [4.858, 1.587, 7.882], [4.959, 6.817, 9.798], [4.294, 5.002, 6.96], [3.594, 1.278, 14.421], [2.931, 2.045, 11.619], [6.569, 7.976, 12.235], [9.667, 4.363, 6.364], [8.791, 8.791, 8.508], [1.585, 1.265, 11.864], [9.619, 6.216, 8.028], [8.195, 3.984, 6.985], [4.128, 5.836, 10.789], [8.882, 0.385, 5.413], [7.023, 5.058, 6.629], [9.377, 3.06, 10.993], [2.601, 3.229, 6.149], [5.358, 9.023, 12.769], [7.518, 4.882, 10.786], [2.325, 1.642, 6.249], [2.785, 8.307, 12.83], [7.65, 1.052, 6.259], [6.416, 6.711, 17.5], [9.894, 7.629, 8.764], [6.499, 6.399, 12.651], [5.708, 5.776, 7.217], [1.197, 8.036, 6.488], [0.163, 8.171, 12.603], [0.794, 8.129, 8.086], [0.125, 5.529, 6.934], [8.049, 8.339, 11.446], [8.999, 10.402, 8.514], [2.305, 1.253, 7.852], [5.788, 7.931, 10.656], [0.942, 1.291, 5.507], [7.701, 0.554, 7.811], [5.988, 5.991, 8.805], [3.509, 1.893, 8.759], [6.88, 2.35, 10.405], [7.925, 0.44, 12.63], [3.171, 5.126, 11.903], [0.524, 9.231, 5.636], [8.034, 10.009, 13.969], [4.038, 8.783, 13.727], [1.287, 6.721, 14.49], [8.339, 3.732, 8.582], [1.519, 7.33, 13.013], [3.242, 3.494, 8.769], [4.696, 9.592, 7.325], [5.389, 7.23, 6.555], [7.774, 2.646, 6.206], [4.857, 0.524, 6.624], [4.173, 8.086, 7.233], [9.13, 6.119, 12.507], [3.883, 7.493, 8.727], [3.593, 0.827, 5.64], [8.057, 3.453, 10.164], [4.363, 7.733, 14.9], [9.453, 7.553, 11.73], [1.544, 5.079, 7.594], [6.196, 0.616, 5.726], [7.658, 4.15, 13.392], [2.733, 3.636, 11.415], [10.104, 7.29, 10.301], [0.556, 6.672, 5.868], [8.984, 0.352, 10.055], [1.794, 6.025, 12.051], [10.387, 0.167, 5.993], [2.803, 8.039, 6.372], [2.924, 4.26, 7.364], [7.67, 5.318, 12.316], [10.269, 0.291, 7.604], [5.678, 1.565, 18.367], [8.509, 0.954, 21.789], [6.077, 4.55, 22.763], [5.65, 4.248, 18.234], [1.802, 6.296, 23.74], [5.013, 6.348, 21.373], [4.746, 8.135, 19.556], [1.954, 6.027, 19.048], [6.505, 1.195, 16.608], [1.202, 2.712, 19.987], [0.236, 8.496, 17.568], [8.496, 8.009, 21.576], [9.487, 1.048, 23.518], [7.648, 2.776, 20.239], [1.946, 7.909, 19.683], [6.075, 1.049, 22.77], [8.273, 2.797, 23.864], [3.132, 8.048, 23.701], [6.965, 6.302, 22.145], [4.007, 1.882, 12.904], [0.099, 2.846, 14.005], [1.802, 9.793, 23.743], [3.936, 8.063, 21.823], [6.966, 2.799, 22.145], [8.831, 1.06, 19.719], [8.271, 6.292, 23.86], [8.553, 4.995, 18.015], [2.492, 2.767, 21.759], [0.61, 4.69, 20.12], [9.828, 2.766, 19.172], [9.489, 4.548, 23.505], [7.112, 2.972, 15.907], [4.398, 2.9, 19.139], [3.128, 1.046, 23.691], [0.05, 2.79, 22.801], [7.064, 5.804, 20.163], [6.965, 9.8, 22.148], [8.491, 4.599, 21.835], [2.63, 6.3, 21.911], [8.271, 9.794, 23.871], [0.05, 6.295, 22.804], [0.049, 9.794, 22.813], [6.075, 8.05, 22.772], [0.762, 4.543, 24.578], [4.065, 4.644, 21.934], [4.015, 0.992, 21.893], [5.281, 10.062, 19.206], [6.963, 4.809, 16.732], [5.28, 6.198, 19.098], [5.625, 9.782, 17.255], [9.487, 8.048, 23.513], [8.961, 4.523, 19.844], [3.13, 4.55, 23.69], [3.745, 0.852, 19.83], [0.71, 0.378, 17.652], [2.608, 9.799, 21.894], [2.115, 1.793, 14.776], [1.653, 4.127, 15.186], [9.719, 10.041, 16.62], [5.021, 9.8, 21.428], [0.762, 1.048, 24.587], [0.971, 9.605, 19.17], [8.667, 5.833, 15.722], [9.392, 6.929, 19.581], [9.563, 9.293, 19.868], [1.801, 2.795, 23.738], [0.761, 8.042, 24.585], [7.089, 10.239, 20.078], [9.478, 6.814, 17.417], [0.762, 5.912, 17.472], [3.664, 4.815, 19.912], [4.986, 2.828, 21.181], [5.375, 5.086, 15.502], [3.211, 5.813, 15.572], [3.897, 4.945, 13.336], [0.448, 0.831, 20.267], [7.53, 8.449, 13.763], [8.465, 8.448, 16.635], [5.614, 3.592, 14.045], [10.162, 5.046, 14.42], [2.499, 2.89, 18.563], [6.916, 0.334, 10.697], [9.154, 8.051, 20.299], [6.964, 10.447, 15.1], [6.383, 8.234, 15.934], [1.316, 2.914, 14.674], [3.629, 10.189, 14.399], [10.011, 1.52, 12.238], [8.338, 0.697, 17.626], [3.519, 6.171, 17.759], [9.529, 10.284, 14.58], [4.781, 1.869, 15.345]]}, "structure_after_r2SCAN": {"cell_angstrom": [10.5, 10.5, 30.0], "elements": "O O Si O Si Si Si O O O O Si O O O O O O O Si O Si O Si O Si Si O O Si O Si O O O O O Si O O Si O Si Si O O Si O O O O Si Si O O O Si O Si O O O O O O O O Si O Si Si O O O O O Hf O O Hf Hf Hf O O Hf O O O O O Hf O O Hf Hf Hf Hf O O O O O Hf O Hf O O O Hf O O O O O O O Hf Hf Hf Hf Hf O Hf Hf O O O O O O Hf O O Hf O O O Hf O O Hf O O O O Dy O O O O Dy Dy O Dy B O Dy B O Dy O O O O", "tags": "10101110010010010110101010010010010000111011101000000100111001110110001011212111111121122221121212111121122121122222111111212111111121111221111111111111111111111111", "positions_angstrom": [[3.628, 1.458, 10.311], [4.858, 1.587, 7.882], [4.956, 6.819, 9.791], [4.294, 5.002, 6.96], [3.44, 1.454, 14.366], [2.812, 2.16, 11.582], [6.483, 8.083, 12.23], [9.667, 4.363, 6.364], [8.791, 8.791, 8.508], [1.476, 1.377, 11.879], [9.619, 6.216, 8.028], [8.195, 3.984, 6.985], [4.118, 5.83, 10.759], [8.882, 0.385, 5.413], [7.023, 5.058, 6.629], [9.315, 3.112, 11.023], [2.601, 3.229, 6.149], [5.242, 9.158, 12.662], [7.527, 4.986, 10.791], [2.325, 1.642, 6.249], [2.672, 8.484, 12.706], [7.65, 1.052, 6.259], [6.144, 6.977, 17.465], [9.894, 7.629, 8.764], [6.447, 6.506, 12.67], [5.708, 5.776, 7.217], [1.197, 8.036, 6.488], [0.078, 8.32, 12.526], [0.794, 8.129, 8.086], [0.125, 5.529, 6.934], [7.977, 8.441, 11.473], [8.999, 10.402, 8.514], [2.305, 1.253, 7.852], [5.755, 7.946, 10.643], [0.942, 1.291, 5.507], [7.701, 0.554, 7.811], [5.988, 5.991, 8.805], [3.509, 1.893, 8.759], [6.814, 2.458, 10.372], [7.8, 0.588, 12.601], [3.059, 5.219, 11.831], [0.524, 9.231, 5.636], [7.864, 10.2, 13.962], [3.913, 8.964, 13.608], [1.211, 6.85, 14.359], [8.339, 3.732, 8.582], [1.438, 7.468, 12.881], [3.242, 3.494, 8.769], [4.696, 9.592, 7.325], [5.389, 7.23, 6.555], [7.774, 2.646, 6.206], [4.857, 0.524, 6.624], [4.173, 8.086, 7.233], [9.062, 6.234, 12.574], [3.883, 7.493, 8.727], [3.593, 0.827, 5.64], [8.021, 3.534, 10.172], [4.21, 7.918, 14.792], [9.365, 7.634, 11.719], [1.544, 5.079, 7.594], [6.196, 0.616, 5.726], [7.528, 4.227, 13.385], [2.582, 3.742, 11.344], [10.012, 7.286, 10.307], [0.556, 6.672, 5.868], [8.958, 0.38, 10.042], [1.734, 6.193, 11.9], [10.387, 0.167, 5.993], [2.803, 8.039, 6.372], [2.924, 4.26, 7.364], [7.614, 5.412, 12.334], [10.269, 0.291, 7.604], [5.343, 1.833, 18.321], [8.108, 1.234, 21.762], [5.68, 4.841, 22.723], [5.318, 4.531, 18.182], [1.405, 6.588, 23.699], [4.622, 6.645, 21.326], [4.399, 8.423, 19.472], [1.63, 6.278, 18.914], [6.251, 1.422, 16.599], [0.863, 2.98, 19.893], [-0.093, 8.773, 17.648], [8.105, 8.297, 21.546], [9.09, 1.339, 23.477], [7.294, 3.058, 20.217], [1.651, 8.131, 19.654], [5.678, 1.341, 22.73], [7.876, 3.089, 23.824], [2.735, 8.339, 23.661], [6.568, 6.593, 22.104], [3.879, 2.07, 12.878], [-0.026, 3.103, 14.054], [1.406, 10.085, 23.703], [3.529, 8.344, 21.774], [6.569, 3.09, 22.105], [8.496, 1.325, 19.717], [7.874, 6.583, 23.82], [8.245, 5.272, 18.03], [2.107, 3.058, 21.71], [0.286, 4.963, 20.028], [9.476, 3.029, 19.139], [9.092, 4.839, 23.464], [6.877, 3.203, 15.926], [4.063, 3.194, 19.067], [2.731, 1.337, 23.65], [-0.346, 3.081, 22.761], [6.698, 6.098, 20.134], [6.569, 10.091, 22.108], [8.094, 4.896, 21.803], [2.246, 6.584, 21.892], [7.874, 10.085, 23.83], [-0.347, 6.586, 22.764], [-0.348, 10.085, 22.772], [5.678, 8.341, 22.731], [0.366, 4.834, 24.537], [3.67, 4.939, 21.887], [3.621, 1.289, 21.848], [4.921, 10.352, 19.158], [6.705, 5.042, 16.713], [4.955, 6.497, 19.037], [5.351, 10.043, 17.213], [9.091, 8.339, 23.473], [8.631, 4.787, 19.841], [2.733, 4.841, 23.649], [3.357, 1.139, 19.771], [0.462, 0.634, 17.689], [2.196, 10.084, 21.834], [1.962, 1.963, 14.746], [1.56, 4.296, 15.28], [9.47, 10.314, 16.638], [4.62, 10.089, 21.376], [0.365, 1.339, 24.546], [0.674, 9.869, 19.222], [8.398, 6.078, 15.725], [9.047, 7.203, 19.594], [9.235, 9.575, 19.895], [1.404, 3.086, 23.697], [0.364, 8.333, 24.544], [6.719, 10.506, 20.047], [9.13, 7.102, 17.433], [0.405, 6.188, 17.34], [3.31, 5.114, 19.849], [4.609, 3.115, 21.119], [5.193, 5.302, 15.426], [3.091, 6.006, 15.476], [3.725, 5.059, 13.292], [0.091, 1.121, 20.273], [7.347, 8.646, 13.771], [8.207, 8.728, 16.591], [5.465, 3.766, 14.005], [10.062, 5.281, 14.603], [2.169, 3.217, 18.485], [6.901, 0.436, 10.64], [8.799, 8.333, 20.296], [6.805, 10.698, 15.082], [6.132, 8.494, 15.908], [1.199, 3.119, 14.712], [3.503, 10.364, 14.302], [9.93, 1.67, 12.38], [8.07, 0.935, 17.64], [3.21, 6.441, 17.668], [9.363, 10.494, 14.57], [4.598, 2.057, 15.316]]}, "notes_on_the_results": {"known_limit": "Where our DFT code holds a lanthanide's 4f shell in the core, it uses pslibrary's PAW files with an added f projector. That projector was set by agreement with VASP, so a repeat in VASP isn't wholly independent. "}, "run_times": ["melt and quench of 2 cells with the learned potential PET-MAD, 64 runs (164 atoms): 3,274 to 5,510 s each on 4 vCPUs (AMD EPYC).", "r²SCAN relaxation in our DFT code, 128 runs (164 atoms): 138 to 979 s each on 16 vCPUs (AMD EPYC, Intel Xeon).", "HSE06 single point in our DFT code, 4 runs (164 atoms): 504 to 807 s each on 16 vCPUs (AMD EPYC)."]}